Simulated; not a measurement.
{"material": "amorphous SiO₂/largely crystalline HfO₂ with an oxide layer of Zr, at 3.6×10¹⁴ cations/cm²", "family": "thinner and thicker dipole layers between amorphous silica and largely crystalline hafnia", "design": {"dopant": "Zr", "codopant": null, "share": 50, "cations": 4}, "added_cations_1e14_per_cm2": {"Zr": 3.63}, "method": "Learned potentials made this structure. NEP89 quenched the two films, and PET-MAD relaxed them, and then, with every mass set to 25 u, melted the middle of the stack at 5000 K, held it at 3200 K for 4.5 ps, cooled it to 1400 K in 9 ps and then to 100 K, and relaxed it. r²SCAN at 500 eV (PAW, Γ point, dipole correction) then relaxed it for up to 12 steps, towards 0.12 eV/Å. Atoms tagged 0 stayed where the potentials put them, and those tagged 2 moved as one body. The undoped stacks' and crystalline oxides' values were calculated beforehand in the DFT code, with the same PAW files. A threshold shift is the vacuum step of a blank, which is the same stack with a layer of HfO₂, less this stack's. The blank's layer has as many cations as this one. What HSE06 adds to the blank is taken from a blank with eight. No cell was tested for whether bonds still join the silica to the hafnia.", "check_against_measurements": "At this dose the method failed its check. With La, Al and Y, mean shifts from the blank were 0.165 V off, where predicting no shift gives 0.166, though the three came out in the measured order. From the stack with no layer, which wasn't the check's zero, they were 0.05 V off. The measured values were interpolated or scaled from other doses, and the other elements and quantities are unchecked at this one. No measured shift was compared for Zr.", "limits": "There is no silicon channel, gate metal or fixed charge, and the layer was put at the interface by hand. The potentials have no explicit long-range electrostatics. PET-MAD's energies favour large dipoles more than r²SCAN's do, so it probably exaggerates differences between layers. The slab's free faces can set its gap. The melt's height is fixed by an assumed volume for each oxide, which the added thickness mostly repeats.", "note": "This is one small glass. Its step scatters from glass to glass by 0.6 to 1.2 V, depending on the layer, so only the mean of many is a prediction. A state's shares are as the DFT code divides it among the atoms, and another division would give other shares.", "zero_of_the_shifts": "The blank only adds HfO₂ to HfO₂, which should shift nothing, yet its vacuum step lies 0.21 ± 0.05 V from that of the stack with no layer, for an unknown cause. So the zero of these shifts is unsure by about that much, and those from the blank were mostly more negative than the measured ones. This layer's mean shift is negative from the blank and positive from the stack with no layer, so the calculation doesn't show which way it moves a threshold.", "threshold_shift_of_all_cells_V": {"mean": -0.005, "standard_error": 0.066, "cells": 126, "mean_from_the_stack_with_no_layer": 0.207}, "r2SCAN": {"vacuum_step_hafnia_less_silica_eV": 0.751, "slab_gap_eV": 2.228, "highest_filled_state_shares": {"O": 0.96, "Si": 0.0, "Hf": 0.04, "Zr": 0.0}, "lowest_empty_state_shares": {"O": 0.52, "Si": 0.48, "Hf": 0.0, "Zr": 0.0}, "threshold_shift_V": -2.08, "largest_force_left_eV_per_angstrom": 0.08, "dopants": {"Zr": {"effective_coordination_number": 5.24, "oxygen_bond_angstrom": 2.083, "share_of_its_oxygens_on_Si": 0.28, "share_of_its_oxygens_on_Hf": 0.78}}, "Si_O_Si_bridges": 40, "oxygens_on_one_Si": 15, "O_O_bonds": 0}, "structure_from_the_learned_potentials": {"cell_angstrom": [10.5, 10.5, 28.0], "elements": "O Si O O Si O O O Si O O O Si Si O O Si O O Si Si Si O O O O O O O Si Si O O Si O Si Si O Si O O O O O O O Si O O Si O Si O Si O Si O O O Si O O O Si O O Si Si O O O O O O Hf O O Hf O Hf O Hf O O Hf O O O O O O Hf O O Hf Hf O O Hf O Hf O O O O O O Hf Hf Hf O Hf O Hf Hf O Hf O O O O Hf O O O Hf Hf O O Hf O O O Hf O O Hf O O O Hf O O O Zr O O O Zr O O Zr O O O Zr", "tags": "111010011110011110000000011011011100110100001000111110100110100100001011222122221211212122112121111122112111112221121122112212211222121112221221111111111111", "positions_angstrom": [[8.966, 9.188, 10.67], [9.812, 8.485, 14.501], [5.963, 6.146, 9.321], [5.727, 4.44, 7.443], [7.02, 9.458, 16.75], [9.86, 3.636, 6.044], [4.069, 10.345, 7.782], [3.248, 4.881, 12.038], [10.254, 2.411, 12.088], [6.896, 3.72, 9.716], [1.152, 6.067, 13.004], [3.89, 1.062, 5.44], [5.192, 7.603, 6.228], [7.542, 9.951, 10.097], [3.73, 4.39, 15.031], [3.138, 5.927, 9.311], [1.582, 6.323, 9.437], [2.062, 2.992, 5.792], [9.553, 6.292, 6.202], [6.739, 4.906, 8.601], [4.602, 10.347, 6.237], [10.162, 10.208, 6.67], [0.714, 2.523, 7.98], [4.682, 3.587, 5.356], [3.867, 2.398, 7.698], [7.685, 0.992, 10.546], [7.299, 3.276, 18.452], [0.279, 1.008, 5.872], [8.764, 2.192, 8.692], [9.969, 8.343, 9.812], [3.622, 2.554, 6.079], [1.0, 5.293, 10.493], [6.333, 9.2, 15.311], [9.156, 5.665, 14.978], [6.201, 0.14, 6.404], [4.479, 6.776, 9.071], [1.628, 4.917, 12.006], [0.102, 1.655, 10.581], [4.22, 1.172, 8.724], [3.926, 0.385, 10.174], [7.399, 4.626, 5.468], [4.439, 8.884, 5.53], [8.222, 4.952, 7.915], [5.248, 6.187, 5.433], [2.996, 1.526, 14.164], [1.017, 6.368, 7.909], [5.783, 4.693, 5.851], [9.318, 7.638, 8.537], [0.951, 7.847, 10.065], [7.619, 3.459, 13.249], [4.267, 9.391, 12.431], [4.589, 9.461, 10.854], [8.779, 3.152, 12.066], [8.778, 4.847, 6.368], [6.229, 9.396, 10.773], [7.301, 9.563, 6.907], [8.658, 9.953, 6.128], [0.955, 3.472, 12.26], [8.164, 8.407, 17.348], [10.303, 7.266, 7.293], [5.865, 1.531, 8.888], [10.142, 0.188, 8.224], [4.367, 7.405, 7.598], [7.291, 2.16, 9.44], [7.586, 9.566, 8.51], [0.325, 8.695, 6.639], [10.347, 1.604, 8.991], [0.586, 2.57, 6.364], [6.999, 6.297, 19.049], [6.732, 8.081, 6.505], [10.335, 1.412, 13.372], [4.203, 8.082, 10.057], [8.756, 9.431, 20.63], [5.256, 6.708, 20.829], [1.757, 8.182, 22.215], [3.578, 8.444, 18.8], [3.498, 1.786, 22.639], [0.003, 0.346, 21.109], [5.25, 4.179, 20.632], [0.003, 5.595, 21.116], [5.134, 3.607, 16.915], [5.259, 8.182, 22.22], [5.746, 9.189, 17.766], [2.434, 1.13, 16.744], [7.004, 0.344, 21.116], [3.516, 5.981, 19.039], [7.002, 1.784, 22.644], [8.083, 0.289, 16.786], [0.006, 9.477, 22.582], [1.754, 6.708, 20.827], [4.995, 6.502, 16.97], [4.634, 5.216, 13.423], [1.753, 1.458, 20.823], [10.454, 5.533, 18.754], [8.75, 2.931, 22.22], [3.702, 4.995, 17.244], [3.414, 9.44, 15.398], [5.761, 6.853, 13.377], [8.802, 6.716, 18.354], [0.21, 5.158, 15.219], [1.751, 2.93, 22.216], [7.01, 9.478, 22.592], [10.415, 7.985, 15.955], [10.305, 0.43, 18.906], [3.506, 7.038, 22.639], [6.966, 0.852, 19.062], [3.393, 0.665, 19.06], [5.541, 2.372, 18.569], [8.656, 1.879, 18.43], [4.882, 8.431, 14.109], [0.003, 1.783, 22.64], [3.504, 5.595, 21.114], [8.755, 6.708, 20.828], [8.998, 1.131, 14.982], [1.979, 2.163, 18.618], [8.753, 1.461, 20.827], [0.026, 4.204, 17.143], [1.696, 9.194, 17.516], [3.508, 9.48, 22.59], [0.008, 7.036, 22.643], [0.059, 2.891, 18.712], [1.83, 7.449, 18.604], [5.262, 9.429, 20.634], [5.254, 1.457, 20.83], [6.136, 3.969, 12.869], [8.757, 8.182, 22.217], [7.004, 5.593, 21.117], [8.776, 5.657, 16.601], [3.441, 6.974, 14.293], [3.504, 0.344, 21.113], [6.994, 4.226, 22.594], [1.76, 9.429, 20.629], [0.848, 8.771, 13.874], [5.25, 2.932, 22.218], [10.347, 8.0, 18.828], [9.334, 2.635, 16.495], [3.714, 9.999, 17.457], [8.745, 4.181, 20.636], [7.008, 7.034, 22.644], [1.751, 4.179, 20.633], [5.268, 7.355, 18.674], [10.496, 4.226, 22.59], [3.499, 4.229, 22.591], [8.816, 9.698, 14.328], [1.847, 0.067, 14.775], [4.998, 1.128, 16.923], [0.197, 0.288, 15.873], [3.604, 3.244, 18.779], [1.553, 6.837, 14.818], [8.274, 4.605, 14.199], [9.133, 7.042, 14.083], [3.781, 2.396, 15.775], [1.961, 3.609, 16.935], [7.526, 2.082, 14.091], [2.066, 6.396, 16.864], [10.169, 9.543, 17.484]]}, "structure_after_r2SCAN": {"cell_angstrom": [10.5, 10.5, 28.0], "elements": "O Si O O Si O O O Si O O O Si Si O O Si O O Si Si Si O O O O O O O Si Si O O Si O Si Si O Si O O O O O O O Si O O Si O Si O Si O Si O O O Si O O O Si O O Si Si O O O O O O Hf O O Hf O Hf O Hf O O Hf O O O O O O Hf O O Hf Hf O O Hf O Hf O O O O O O Hf Hf Hf O Hf O Hf Hf O Hf O O O O Hf O O O Hf Hf O O Hf O O O Hf O O Hf O O O Hf O O O Zr O O O Zr O O Zr O O O Zr", "tags": "111010011110011110000000011011011100110100001000111110100110100100001011222122221211212122112121111122112111112221121122112212211222121112221221111111111111", "positions_angstrom": [[8.901, 9.089, 10.69], [9.669, 8.255, 14.12], [5.968, 6.153, 9.306], [5.727, 4.44, 7.443], [6.889, 9.168, 16.457], [9.86, 3.636, 6.044], [4.069, 10.345, 7.782], [3.191, 4.633, 11.76], [10.213, 2.282, 12.007], [6.892, 3.708, 9.694], [1.118, 5.959, 12.687], [3.89, 1.062, 5.44], [5.192, 7.603, 6.228], [7.52, 9.913, 10.103], [3.614, 4.101, 14.701], [3.141, 5.92, 9.303], [1.563, 6.212, 9.425], [2.062, 2.992, 5.792], [9.553, 6.292, 6.202], [6.739, 4.906, 8.601], [4.602, 10.347, 6.237], [10.162, 10.208, 6.67], [0.714, 2.523, 7.98], [4.682, 3.587, 5.356], [3.867, 2.398, 7.698], [7.689, 0.954, 10.526], [7.131, 2.974, 18.092], [0.279, 1.008, 5.872], [8.768, 2.199, 8.7], [9.92, 8.196, 9.902], [3.622, 2.554, 6.079], [0.966, 5.018, 10.281], [6.235, 8.898, 15.007], [9.033, 5.463, 14.67], [6.201, 0.14, 6.404], [4.479, 6.776, 9.071], [1.58, 4.716, 11.816], [0.142, 1.548, 10.545], [4.22, 1.172, 8.724], [3.89, 0.404, 10.152], [7.399, 4.626, 5.468], [4.439, 8.884, 5.53], [8.222, 4.952, 7.915], [5.248, 6.187, 5.433], [2.862, 1.248, 13.815], [1.017, 6.368, 7.909], [5.783, 4.693, 5.851], [9.318, 7.638, 8.537], [0.885, 7.661, 10.15], [7.505, 3.256, 13.001], [4.128, 9.318, 12.336], [4.534, 9.466, 10.803], [8.754, 3.029, 11.884], [8.778, 4.847, 6.368], [6.173, 9.401, 10.741], [7.301, 9.563, 6.907], [8.658, 9.953, 6.128], [0.904, 3.328, 12.238], [8.045, 8.134, 17.041], [10.303, 7.266, 7.293], [5.867, 1.526, 8.881], [10.142, 0.188, 8.224], [4.367, 7.405, 7.598], [7.295, 2.144, 9.446], [7.586, 9.566, 8.51], [0.325, 8.695, 6.639], [10.347, 1.604, 8.991], [0.586, 2.57, 6.364], [6.848, 5.998, 18.676], [6.732, 8.081, 6.505], [10.266, 1.209, 13.208], [4.171, 8.097, 9.992], [8.612, 9.071, 20.244], [5.112, 6.348, 20.443], [1.613, 7.823, 21.829], [3.431, 8.136, 18.436], [3.354, 1.427, 22.253], [-0.141, -0.014, 20.723], [5.106, 3.819, 20.247], [-0.141, 5.235, 20.73], [4.996, 3.302, 16.574], [5.115, 7.822, 21.834], [5.598, 8.882, 17.43], [2.269, 0.822, 16.372], [6.86, -0.016, 20.73], [3.383, 5.663, 18.664], [6.858, 1.424, 22.258], [7.927, 0.008, 16.454], [-0.138, 9.118, 22.196], [1.61, 6.348, 20.441], [4.848, 6.224, 16.593], [4.549, 4.988, 13.151], [1.609, 1.099, 20.437], [10.328, 5.243, 18.418], [8.606, 2.571, 21.834], [3.578, 4.7, 16.868], [3.206, 9.121, 15.06], [5.612, 6.66, 12.955], [8.671, 6.442, 18.066], [0.088, 4.944, 14.841], [1.607, 2.57, 21.83], [6.866, 9.118, 22.206], [10.274, 7.744, 15.574], [10.211, 0.162, 18.541], [3.362, 6.678, 22.253], [6.828, 0.537, 18.685], [3.242, 0.348, 18.683], [5.377, 2.047, 18.212], [8.505, 1.619, 18.115], [4.755, 8.161, 13.866], [-0.141, 1.423, 22.254], [3.36, 5.235, 20.728], [8.611, 6.349, 20.442], [8.823, 0.871, 14.712], [1.814, 1.851, 18.269], [8.609, 1.101, 20.441], [-0.093, 3.941, 16.785], [1.545, 8.875, 17.164], [3.364, 9.12, 22.204], [-0.136, 6.676, 22.257], [-0.086, 2.629, 18.342], [1.689, 7.149, 18.285], [5.118, 9.069, 20.248], [5.11, 1.097, 20.444], [6.04, 3.743, 12.547], [8.613, 7.822, 21.831], [6.86, 5.234, 20.731], [8.692, 5.434, 16.292], [3.364, 6.666, 14.051], [3.36, -0.015, 20.727], [6.85, 3.866, 22.208], [1.616, 9.07, 20.243], [0.692, 8.558, 13.489], [5.106, 2.572, 21.832], [10.22, 7.714, 18.485], [9.19, 2.38, 16.149], [3.552, 9.682, 17.096], [8.601, 3.821, 20.25], [6.864, 6.674, 22.258], [1.607, 3.819, 20.247], [5.118, 7.041, 18.329], [10.352, 3.866, 22.204], [3.355, 3.87, 22.205], [8.67, 9.466, 13.942], [1.675, -0.174, 14.432], [4.836, 0.815, 16.545], [0.022, -0.003, 15.55], [3.448, 2.908, 18.41], [1.446, 6.648, 14.544], [8.074, 4.402, 13.986], [8.986, 6.806, 13.722], [3.619, 2.107, 15.436], [1.823, 3.311, 16.564], [7.402, 1.838, 13.754], [1.9, 6.096, 16.527], [10.038, 9.255, 17.152]]}, "run_times": ["melt and quench of 2 cells with the learned potential PET-MAD, 64 runs (156 atoms): 1,876 to 5,556 s each on 4 vCPUs (AMD EPYC, Intel Xeon).", "r²SCAN relaxation, 128 runs (156 atoms): 100 to 693 s each on 16 vCPUs (AMD EPYC, Intel Xeon).", "HSE06 single point, 4 runs (156 atoms): 367 to 879 s each on 16 vCPUs (AMD EPYC, Intel Xeon)."]}